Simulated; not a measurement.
{"formula": "Cu3Al", "space_group": "Pmmn", "property": "surface energy and work function", "of": {"face": "(0 0 1)", "termination": "2 Cu, with CuAl at 0.77 Å beneath it as cut"}, "method": {"name": "r²SCAN on a slab", "program": "dft", "known_error": "In our r²SCAN tests, work functions were 0.2 eV too low on average and up to 0.7 (37 faces of 16 crystals), and five elements' mean surface energies within 21% of measurement; compounds' are untested."}, "notes": ["The surface stress is rough: in our test on one face of a metal, it went from 0.8 to 1.9 N/m with the mesh and the thickness.", "The cut breaks 37.3 Cu–Cu (2.56 to 2.57 Å) and 18.6 Cu–Al (2.58 Å) bonds per nm², for the two new faces together.", "The slab is bare and stoichiometric. A learned potential (PET-OMat) chose its cut and starting positions, from which r²SCAN relaxed it. A reconstruction may have been missed, and no other thickness was tried."], "values": {"surface_energy_J_per_m2": 1.45, "work_function_eV": 4.77, "tensile_surface_stress_averaged_over_directions_N_per_m": 1.1, "outer_atoms_move_out_from_slab_middle_A": {"Cu": -0.14}}, "structure": {"origin_choice": 2, "cell": {"a": 4.189, "b": 5.12, "c": 4.492}, "sites": [["Cu", "2a", 0.25, 0.25, 0.1663], ["Cu", "4e", 0.25, 0.0009, 0.6629], ["Al", "2b", 0.25, 0.75, 0.1635]], "relaxed_in": "r²SCAN", "starting_structure": "a calculated one from the Materials Project", "slab": {"atoms": 24, "thickness_A": 13.5, "surface_cell": {"a": 4.19, "b": 5.12, "gamma": 90.0}}}, "ground_state": {"method": "r²SCAN", "program": "dft", "energy_above_hull_meV_per_atom": 0, "magnetic_order": "none"}, "notes_on_the_results": {"notes": ["Another cut of this face gives 1.46 J/m²."]}, "run_times": {"this_property": ["The learned potential PET-OMat, first guess at the structure, which DFT may not use (8 atoms): 12 s on 4 vCPUs (AMD EPYC).", "The learned potential PET-OMat, screening and relaxations of candidate slabs, 3 runs (at most 112 atoms): from 24 s (1 face) to 87 s (12 faces) on 16 vCPUs (AMD EPYC), summing to 2.6 min.", "r²SCAN relaxation in a fixed cell, 6 runs (cell with vacuum, 4 steps): from 55 s (24 atoms, 72 k-points) to 11 min (48 atoms, 45 k-points) on 16 vCPUs (AMD EPYC), summing to 21 min.", "r²SCAN single point, 10 runs: from 8 s (8 atoms, 2,145 k-points) to 4.1 min (48 atoms, 91 k-points, cell with vacuum) on 16 vCPUs, summing to 10 min.", "Together these used 9.2 vCPU-hours.", "These runs were for 6 cuts of its faces together."]}}